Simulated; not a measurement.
{"formula": "Fe2NbIn", "space_group": "P4/mmm", "property": "magnetic ordering temperature, exchange couplings and magnons", "method": {"name": "r²SCAN linear response, with a classical Monte Carlo", "program": "The DFT code and UppASD 6.0.2"}, "notes": ["The spins are turned slightly, with all the electrons free to relax, and the energy is mapped on E = −Σ J e·e over pairs of unit vectors, so a positive J favours parallel spins.", "The Curie–Weiss temperature is much rougher than an ordering temperature, and can have the wrong sign where couplings compete.", "A coupling's neighbours are the number of such pairs that an atom of its first site has, on average.", "The remaining notes are on the crystal's structure and ground state.", "r²SCAN puts the magnetic metals Cr, Fe and Co too low in energy beside many of their compounds, so one that has been made can seem unstable, most of all where that element is among its competing phases.", "r²SCAN can give a metal moments that are too large, or that the real one lacks, and can choose the wrong order."], "caution": "Some of these results are doubtful; see the notes after them.", "structure": {"cell": {"a": 4.336, "c": 3.267}, "sites": [["Nb", "1a", 0, 0, 0], ["Fe", "2e", 0, 0.5, 0.5], ["In", "1c", 0.5, 0.5, 0]], "relaxed_in": "r²SCAN", "starting_structure": "a guess, made by putting other elements into a known structure and scaling its cell"}, "values": {"neel_temperature_K": 801, "mean_field_temperature_K": 1070, "curie_weiss_temperature_K": 219, "model_keeps_the_order": true, "magnon_bandwidth_meV": 553, "fastest_magnon_speed_km_per_s": 79, "mean_spins_with_what_they_induce_μB": {"Fe": 1.99}, "chief_couplings": [{"pair": "Fe–Fe", "distance_Å": 3.07, "neighbours": 4, "spins": "parallel", "J_meV": 50.3}, {"pair": "Fe–Fe", "distance_Å": 3.27, "neighbours": 2, "spins": "opposed", "J_meV": 38.7}, {"pair": "Fe–Fe", "distance_Å": 4.34, "neighbours": 2, "spins": "parallel", "J_meV": -18.3}, {"pair": "Fe–Fe", "distance_Å": 4.34, "neighbours": 2, "spins": "parallel", "J_meV": -8.5}, {"pair": "Fe–Fe", "distance_Å": 4.48, "neighbours": 8, "spins": "opposed", "J_meV": -19.8}, {"pair": "Fe–Fe", "distance_Å": 5.43, "neighbours": 4, "spins": "opposed", "J_meV": -11.8}, {"pair": "Fe–Fe", "distance_Å": 5.43, "neighbours": 4, "spins": "opposed", "J_meV": 6.5}, {"pair": "Fe–Fe", "distance_Å": 6.13, "neighbours": 4, "spins": "parallel", "J_meV": -8.7}, {"pair": "Fe–Fe", "distance_Å": 6.53, "neighbours": 2, "spins": "parallel", "J_meV": 8.8}]}, "ground_state": {"method": "r²SCAN", "program": "dft", "energy_above_hull_meV_per_atom": 148, "magnetic_order": "antiferromagnetic"}, "notes_on_the_results": {"notes": ["In this calculation it is a metal.", "All of one atom's couplings add up to: Fe +277 meV. In such a sum each counts as positive where it favours this order. The model fades them out between 12 and 24 Å, and each sum is of the faded ones, though the chief couplings are given whole. In the model, parallel spins lie 110 meV per spin above this order, with the structure held.", "In the model this order is stable against every small turn, so no spiral, canting or other order lies lower.", "Couplings that oppose this order cancel 49% of those that favour it. The Monte Carlo's figure is sensitive to errors in that share.", "The magnons are from linear spin-wave theory without anisotropy. The higher magnons would be broadened by the electrons' spin flips.", "The response is on a k-mesh of 864 points, with a smearing of 0.1 eV.", "A metal's distant couplings converge slowly. In our test on 142 metals of up to 16 atoms, by the force theorem, a k-mesh 1.5 times as fine, with the couplings faded out by 36 Å, changed the mean-field temperature by a median 1%. It changed those stiffnesses and magnon speeds that we would give as values by a median 3%, and one in ten by over 14%, and it reversed the order's stability against small turns in 9 of the metals."]}, "run_times": {"this_property": ["r²SCAN single point (8 atoms, 108 k-points, spin-polarised, light settings): 7 s on 4 vCPUs (AMD EPYC).", "r²SCAN single point with exchange couplings (8 atoms, 864 k-points, spin-polarised): 5.3 min on 8 vCPUs (Intel Xeon).", "UppASD, classical Heisenberg Monte Carlo temperature scan with the model's ground state and spin waves (4 spins and 3,788 couplings per cell, supercells of some thousands of spins): 8.3 min on 4 vCPUs (AMD EPYC).", "Together these used 76 vCPU-minutes."]}}